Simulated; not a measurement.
{"formula": "MnIr4", "space_group": "I4/m", "property": "surface energy and work function", "of": {"face": "(1 1 0)", "terminations": ["Mn, with Ir at 0.85 Å beneath it as cut", "Ir, with Ir at 0.88 Å and Ir at 1.70 Å beneath it as cut"]}, "method": {"name": "r²SCAN on a slab", "program": "dft", "known_error": "In our r²SCAN tests on four faces of Fe and Ni, work functions were 0.25 to 1.0 eV too low, and Fe's mean surface energy matched measurement; other magnets' are untested."}, "notes": ["Those differ slightly, which adds to the error of any difference between the runs, and can by itself fail a check.", "The slab was started in the crystal's magnetic order, and no other was tried at the face.", "The surface stress is rough: in our test on one face of a metal, it went from 0.8 to 1.9 N/m with the mesh and the thickness.", "The moments are sizes, for each element's outermost atoms, however deep those lie. Each is within a sphere whose radius is about 0.4 of its atom's shortest bond, so a change in that bond at the face changes the value by that alone.", "The cut breaks 36.6 Mn–Ir (2.69 to 2.72 Å) and 24.4 Ir–Ir (2.69 to 2.72 Å) bonds per nm², for the two new faces together.", "The slab's two sides differ, so its energy and stress are their means, and any pair of numbers is in the order of the terminations.", "The slab is bare and stoichiometric. A learned potential (PET-OMat) chose its cut and starting positions, from which r²SCAN relaxed it, with its middle held. A reconstruction may have been missed, and no other thickness was tried.", "The values leave out spin–orbit coupling.", "The remaining notes are on the crystal's structure and ground state.", "A non-collinear magnetic order, of which none was calculated, may be lower.", "r²SCAN can give a metal moments that are too large, or that the real one lacks, and can choose the wrong order."], "values": {"mean_surface_energy_J_per_m2": 2.94, "work_function_eV": [4.0, 4.87], "mean_tensile_surface_stress_averaged_over_directions_N_per_m": 2.3, "outer_atoms_move_out_from_slab_middle_A": [{"Mn": -0.05}, {"Ir": -0.16}], "moment_within_spheres_of_topmost_atoms_μB": [{"Mn": 4.12}, {"Mn": 3.54}], "their_moment_within_spheres_in_the_crystal_μB": [{"Mn": 3.54}, {"Mn": 3.54}]}, "structure": {"cell": {"a": 6.044, "c": 3.837}, "sites": [["Mn", "2a", 0, 0, 0], ["Ir", "8h", 0.1986, 0.3976, 0]], "relaxed_in": "r²SCAN", "starting_structure": "a calculated one, made by putting other elements into a structure from the Materials Project or the Crystallography Open Database and relaxing it with the learned potential PET-OMat", "slab": {"atoms": 30, "thickness_A": 12.8, "surface_cell": {"a": 3.84, "b": 8.55, "gamma": 90.0}}}, "ground_state": {"method": "r²SCAN", "program": "dft", "energy_above_hull_meV_per_atom": 17, "magnetic_order": "antiferromagnetic"}, "notes_on_the_results": {"notes": ["Another cut of this face gives 2.96 J/m²."]}, "run_times": {"this_property": ["The learned potential PET-OMat, first guess at the structure, which DFT may not use (10 atoms): 12 s on 4 vCPUs (Intel Xeon).", "The learned potential PET-OMat, screening and relaxations of candidate slabs, 3 runs (at most 96 atoms): from 48 s (1 face) to 81 s (15 faces) on 16 vCPUs, summing to 3.3 min.", "r²SCAN relaxation in a fixed cell (50 atoms, 24 k-points, spin-polarised, cell with vacuum, 5 steps): 91 s on 16 vCPUs (AMD EPYC).", "r²SCAN single point (50 atoms, 48 k-points, spin-polarised, cell with vacuum): 6.2 min on 32 vCPUs (Intel Xeon).", "r²SCAN single point, 2 runs (10 atoms, spin-polarised): 32 s (1,440 k-points) and 35 s (1,512 k-points) on 16 vCPUs (AMD EPYC).", "r²SCAN relaxation in a fixed cell, 4 runs (spin-polarised, cell with vacuum): from 82 s (30 atoms, 50 k-points, 5 steps) to 9.7 min (80 atoms, 18 k-points, 6 steps) on 16 vCPUs (AMD EPYC), summing to 20 min.", "r²SCAN single point, 7 runs (spin-polarised): from 38 s (10 atoms, 1,680 k-points) to 10 min (80 atoms, 36 k-points, cell with vacuum) on 16 vCPUs (AMD EPYC), summing to 23 min.", "Together these used 16 vCPU-hours.", "These runs were for 5 cuts of its faces together."]}}